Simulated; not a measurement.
{"formula": "K4Nb2S11", "space_group": "Pca2_1", "property": "relaxed structure and ground state", "method": {"name": "r²SCAN", "program": "dft", "in_general": "The crystal is relaxed with density functional theory in a plane-wave PAW code, using r²SCAN, a meta-GGA functional, with spin. DFT starts from a learned potential's guess (PET-MAD or PET-OMat) where that lies near the starting structure, and from the starting structure too where the guess goes far. A few collinear magnetic orders are tried wherever a moment survives, and the relaxation keeps the starting symmetry unless such an order lowers it. All this is at 0 K, for perfectly ordered crystals, without zero-point energy, spin–orbit coupling, a Hubbard U or long-range dispersion forces."}, "values": {"volume_Å3_per_atom": 26.47, "density_g_per_cm3": 2.56, "formation_energy_eV_per_atom": -1.079, "cohesive_energy_eV_per_atom": 3.95, "band_gap_eV": 1.66, "least_direct_gap_eV": 1.66, "magnetic_order": "none"}, "structure": {"cell": {"a": 13.283, "b": 7.49, "c": 18.09}, "sites": [["K", "4a", 0.0379, 0.213, 0], ["K", "4a", 0.088, 0.1833, 0.2964], ["K", "4a", 0.2134, 0.7987, 0.1493], ["K", "4a", 0.2263, 0.657, 0.8968], ["Nb", "4a", 0.0608, 0.2597, 0.7437], ["Nb", "4a", 0.1198, 0.2024, 0.5565], ["S", "4a", 0.0189, 0.4709, 0.6423], ["S", "4a", 0.02, 0.0273, 0.649], ["S", "4a", 0.046, 0.7583, 1.001], ["S", "4a", 0.0639, 0.3986, 0.4512], ["S", "4a", 0.0846, 0.7465, 0.306], ["S", "4a", 0.0991, 0.5793, 0.7296], ["S", "4a", 0.16, 0.0155, 0.7985], ["S", "4a", 0.1796, 0.2581, 0.8513], ["S", "4a", 0.1874, 0.973, 0.4945], ["S", "4a", 0.2375, 0.4079, 0.0733], ["S", "4a", 0.2429, 0.2311, 0.6602]], "relaxed_in": "r²SCAN", "starting_structure": "a measured one from the Crystallography Open Database", "before_relaxation": {"space_group": "Pca2_1", "cell": {"a": 13.107, "b": 7.471, "c": 17.966}, "sites": [["K", "4a", 0.0452, 0.2098, 0], ["K", "4a", 0.0868, 0.179, 0.2975], ["K", "4a", 0.2196, 0.805, 0.1467], ["K", "4a", 0.2297, 0.6535, 0.8939], ["Nb", "4a", 0.0589, 0.259, 0.7413], ["Nb", "4a", 0.1165, 0.2082, 0.5527], ["S", "4a", 0.0139, 0.4718, 0.6401], ["S", "4a", 0.019, 0.0261, 0.6455], ["S", "4a", 0.0513, 0.7569, 0.9962], ["S", "4a", 0.0571, 0.4064, 0.4484], ["S", "4a", 0.084, 0.744, 0.3036], ["S", "4a", 0.0963, 0.5806, 0.7279], ["S", "4a", 0.1587, 0.0143, 0.7973], ["S", "4a", 0.179, 0.2597, 0.8488], ["S", "4a", 0.1853, 0.9848, 0.4884], ["S", "4a", 0.2408, 0.4174, 0.0695], ["S", "4a", 0.2427, 0.2385, 0.656]]}}, "measured": ["Measured at 293 K: a = 13.107 Å, b = 7.471 Å and c = 17.966 Å (European Journal of Solid State and Inorganic Chemistry 33, 527, 1996; COD 4030817). The relaxed volume is 2.3% larger. In the measured cell, the relaxed fractional coordinates put every atom within 0.12 Å of its measured place."], "notes_on_the_results": {"notes": ["Relaxed K₄Nb₂S₁₁: space group Pca2_1, 68 atoms in the primitive cell, 26.47 Å³ per atom, 2.56 g/cm³", "Neighbours: K1 has 8 S at 3.30 to 3.88 Å and 1 Nb at 3.89 Å [3 more S at 4.07 to 4.11 Å]. K2 has 8 S at 3.25 to 3.62 Å [3 more S at 4.06 to 4.13 Å]. K3 has 10 S at 3.25 to 3.93 Å [2 more S at 4.30 to 4.32 Å]. K4 has 8 S at 3.08 to 3.70 Å [1 more S at 4.00 Å]. Nb1 and Nb2 have 7 S (6 at 2.24 to 2.52 and 1 at 2.86 to 2.87 Å) [distorted NbS₇ pentagonal bipyramid]. S1 and S11 have 1 S at 2.07 Å, 2 Nb (1 at 2.49 to 2.50 and 1 at 2.86 to 2.87 Å) and 2 K at 3.30 to 3.69 Å. S2 has 2 Nb at 2.50 and 2.51 Å (89° apart) and 4 K (3 at 3.33 to 3.41 and 1 at 3.93 Å). S3, S4, S6 and S8 have 1 S at 2.07 to 2.08 Å, 1 Nb at 2.44 to 2.52 Å (S–S–Nb 63 to 67°) and 3 K at 3.14 to 3.53 Å. S5 has 1 Nb at 2.24 Å and 4 K (3 at 3.08 to 3.33 and 1 at 3.88 Å). S7 has 1 S at 2.07 Å, 1 Nb at 2.46 Å (S–S–Nb 66°) and 4 K at 3.34 to 3.62 Å. S9 has 1 Nb at 2.24 Å and 3 K (1 at 3.17, 1 at 3.30 and 1 at 3.36 Å). S10 has 1 S at 2.07 Å, 1 Nb at 2.46 Å (S–S–Nb 66°) and 3 K (1 at 3.25, 1 at 3.30 and 1 at 3.70 Å). The shortest Nb–Nb distance is 3.50 Å.", "Formation energy: −1.079 eV per atom, from bcc K (space group Im-3m), bcc Nb (space group Im-3m) and orthorhombic S₈ (space group Fddd).", "Magnetism: no moments survive from a start with parallel spins.", "Band gap (r²SCAN): 1.66 eV, direct, at the zone-boundary point k = (0, 0.5, 0). The conduction bands are as low at a point near k = (0.22, 0.5, 0), to within 0.01 eV. Here k is in the reciprocal axes of the conventional cell."]}, "run_times": {"this_calculation": ["The learned potential PET-MAD, first guess at the structure, which DFT may not use (68 atoms): 13 s on 4 vCPUs (Intel Xeon).", "r²SCAN single point, 2 runs (68 atoms): 65 s (30 k-points) and 1.8 min (6 k-points, spin-polarised) on 16 vCPUs.", "r²SCAN relaxation (68 atoms, 6 k-points, 8 steps): 77 s on 16 vCPUs (Intel Xeon).", "r²SCAN single point with band energies, 2 runs (68 atoms, 6 k-points): 69 s (bands at 29 k-points) and 82 s (bands at 26 k-points) on 16 vCPUs (AMD EPYC).", "Together these used 1.8 vCPU-hours."]}}